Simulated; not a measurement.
{"formula": "KBaB5O9", "space_group": "P2_1/c", "property": "relaxed structure and ground state", "method": {"name": "vdW-DF-cx", "program": "VASP 6.6.1", "in_general": "The crystal is relaxed with density functional theory in VASP, a plane-wave PAW code, using vdW-DF-cx, a nonlocal van der Waals functional, with spin. DFT starts from a learned potential's guess (PET-MAD or PET-OMat) where that lies near the starting structure, and from the starting structure too where the guess goes far. A few collinear magnetic orders are tried wherever a moment survives, and the relaxation keeps the starting symmetry unless such an order lowers it. All this is at 0 K, for perfectly ordered crystals, without zero-point energy, spin–orbit coupling or a Hubbard U. VASP gives the energies, forces and stresses, and our own optimiser moves the atoms and the cell, with the stress corrected for the finite cutoff."}, "values": {"volume_Å3_per_atom": 12.33, "density_g_per_cm3": 3.15, "formation_energy_eV_per_atom": -2.629, "band_gap_eV": 5.27, "least_direct_gap_eV": 5.28, "magnetic_order": "none"}, "structure": {"cell": {"a": 6.697, "b": 14.48, "c": 8.414, "beta": 104.73}, "sites": [["K", "4e", 0.0343, 0.0865, 0.3457], ["Ba", "4e", 0.4046, 0.7278, 0.4391], ["B", "4e", 0.0493, 0.151, 0.8676], ["B", "4e", 0.0875, 0.2451, 0.6258], ["B", "4e", 0.2933, 0.5592, 0.7246], ["B", "4e", 0.3352, 0.115, 0.734], ["B", "4e", 0.4193, 0.5492, 0.1721], ["O", "4e", 0.0099, 0.1817, 0.0253], ["O", "4e", 0.0141, 0.7289, 0.7534], ["O", "4e", 0.086, 0.5707, 0.6906], ["O", "4e", 0.2501, 0.1905, 0.6092], ["O", "4e", 0.2652, 0.1283, 0.8818], ["O", "4e", 0.2826, 0.0253, 0.6536], ["O", "4e", 0.3575, 0.6372, 0.1428], ["O", "4e", 0.368, 0.029, 0.2695], ["O", "4e", 0.4322, 0.6302, 0.7214]], "relaxed_in": "vdW-DF-cx", "starting_structure": "a measured one from the Crystallography Open Database", "before_relaxation": {"space_group": "P2_1/c", "cell": {"a": 6.668, "b": 14.511, "c": 8.419, "beta": 105.09}, "sites": [["K", "4e", 0.0321, 0.0855, 0.3367], ["Ba", "4e", 0.4094, 0.7298, 0.4426], ["B", "4e", 0.044, 0.1542, 0.8642], ["B", "4e", 0.084, 0.2439, 0.6209], ["B", "4e", 0.295, 0.5611, 0.7278], ["B", "4e", 0.335, 0.1143, 0.7321], ["B", "4e", 0.42, 0.5474, 0.1748], ["O", "4e", 0.0111, 0.1848, 0.0195], ["O", "4e", 0.0153, 0.7304, 0.7581], ["O", "4e", 0.0897, 0.5746, 0.6933], ["O", "4e", 0.2464, 0.1877, 0.6057], ["O", "4e", 0.2609, 0.1304, 0.878], ["O", "4e", 0.2828, 0.0259, 0.6571], ["O", "4e", 0.362, 0.6354, 0.1487], ["O", "4e", 0.3672, 0.0254, 0.271], ["O", "4e", 0.4356, 0.6317, 0.7207]]}}, "measured": ["Measured at an unlisted temperature: a = 6.668 Å, b = 14.511 Å, c = 8.419 Å and β = 105.09° (Mutailipu et al., Inorganic Chemistry, 2016; COD 4348978). The relaxed volume is 0.3% larger. In the measured cell, the relaxed fractional coordinates put every atom within 0.08 Å of its measured place."], "notes_on_the_results": {"notes": ["Relaxed KBaB₅O₉: space group P2_1/c, 64 atoms in the primitive cell, 12.33 Å³ per atom, 3.15 g/cm³", "Neighbours: K has 8 O at 2.61 to 3.00 Å. Ba has 8 O at 2.67 to 2.94 Å [distorted BaO₈ hexagonal bipyramid]. B1 and B4 have 4 O at 1.45 to 1.52 Å. B2, B3 and B5 have 3 O at 1.34 to 1.41 Å. O1, O2 and O4 have 2 B at 1.37 to 1.52 Å (121 to 131° apart), 1 Ba at 2.72 to 2.94 Å and 1 K at 2.76 to 3.00 Å. O3 and O8 have 2 B at 1.35 to 1.48 Å (123 to 132° apart) and 1 K at 2.61 to 2.69 Å. O5 has 2 B at 1.45 and 1.46 Å (119° apart) and 1 Ba at 2.75 Å. O6 has 2 B at 1.40 and 1.47 Å (124° apart) and 2 K at 2.67 and 2.84 Å. O7 has 1 B at 1.34 Å, 2 Ba at 2.67 and 2.76 Å and 1 K at 2.75 Å. O9 has 2 B at 1.39 and 1.52 Å (122° apart) and 2 Ba at 2.73 and 2.79 Å. The shortest K–B distance is 3.05 Å, Ba–B 3.22 Å, K–K 3.72 Å and K–Ba 3.87 Å.", "Formation energy: −2.629 eV per atom, from bcc K (space group Im-3m), bcc Ba (space group Im-3m), α-rhombohedral B (space group R-3m) and O₂ molecules.", "Magnetism: no moments survive from a start with parallel spins.", "Band gap (vdW-DF-cx): 5.27 eV, indirect, from a point near k = (0.22, 0, 0.13) to Γ. At their nearest, the two edges' k-points lie 0.26 Å⁻¹ apart. The least direct gap is 5.28 eV, at Γ. Here k is in the reciprocal axes of the conventional cell."]}, "run_times": {"this_calculation": ["The learned potential PET-MAD, first guess at the structure, which DFT may not use (64 atoms): 30 s on 4 vCPUs (AMD EPYC).", "VASP, vdW-DF-cx single point, 2 runs (64 atoms): 8.4 min (8 k-points, spin-polarised, light settings) and 11 min (24 k-points) on 32 vCPUs (AMD EPYC).", "The learned potential PET-OMat, finite-difference Hessian to precondition DFT's relaxation (64 atoms): 29 s on 4 vCPUs (AMD EPYC).", "VASP, vdW-DF-cx relaxation (64 atoms, 8 k-points, 4 steps): 16 min on 32 vCPUs (AMD EPYC).", "VASP, vdW-DF-cx single point with band energies (64 atoms, 12 k-points, bands at 62 k-points): 30 min on 32 vCPUs (AMD EPYC).", "Together these used 35 vCPU-hours."]}}